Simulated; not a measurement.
{"formula": "C15H14O2", "space_group": "P-1", "property": "refractive index and optical absorption", "method": {"name": "r²SCAN+rVV10 by independent particles, moved to HSE06's gap, without excitons, local fields, phonons or spin–orbit coupling", "program": "dft", "known_error": "In our tests on three crystals of molecules or rare-gas atoms the refractive index was 6 to 9% too high, partly because their relaxed cells are denser than the measured ones."}, "notes": ["Local fields, which are strong in a molecule or a molecular ion, would lower the index most along its bonds, and can halve the birefringence, though they hardly changed a carbonate's.", "The onsets rest on HSE06's gap, which is too narrow in such crystals, and leave out excitons, which lower a real edge and so take back much of that error, or reverse it. In our two tests, that gap lay 0.3 and 0.4 eV above the measured edge of absorption.", "Coordinates of k are in the reciprocal axes of the conventional cell.", "The remaining notes are on the crystal's structure and ground state.", "In a crystal of molecules, the gap in r²SCAN+rVV10 was typically 35 to 45% narrower than by G₀W₀ in our tests."], "structure": {"cell": {"a": 5.948, "b": 7.783, "c": 12.756, "alpha": 89.63, "beta": 76.48, "gamma": 77.54}, "sites": [["C", "2i", 0.0216, 0.3755, 0.3398], ["C", "2i", 0.0443, 0.1137, 0.1122], ["C", "2i", 0.0388, 0.2119, 0.3848], ["C", "2i", 0.0513, 0.1349, 0.7885], ["C", "2i", 0.1162, 0.9463, 0.1488], ["C", "2i", 0.156, 0.6616, 0.3142], ["C", "2i", 0.1725, 0.4829, 0.3553], ["C", "2i", 0.1973, 0.802, 0.8612], ["C", "2i", 0.2034, 0.1561, 0.4465], ["C", "2i", 0.2218, 0.2051, 0.0455], ["C", "2i", 0.2779, 0.6225, 0.9009], ["C", "2i", 0.2893, 0.0542, 0.7607], ["C", "2i", 0.3396, 0.4252, 0.4157], ["C", "2i", 0.3541, 0.2627, 0.4621], ["C", "2i", 0.3599, 0.8874, 0.7977], ["H", "2i", 0.0753, 0.8725, 0.6291], ["H", "2i", 0.1094, 0.5794, 0.7063], ["H", "2i", 0.1911, 0.2259, 0.9646], ["H", "2i", 0.1866, 0.5268, 0.8768], ["H", "2i", 0.2078, 0.3351, 0.0818], ["H", "2i", 0.215, 0.028, 0.4811], ["H", "2i", 0.2401, 0.6252, 0.9893], ["H", "2i", 0.3021, 0.8808, 0.1298], ["H", "2i", 0.4023, 0.1299, 0.0377], ["H", "2i", 0.4173, 0.1207, 0.7125], ["H", "2i", 0.4561, 0.5102, 0.4251], ["H", "2i", 0.468, 0.5731, 0.8696], ["H", "2i", 0.4829, 0.2194, 0.5099], ["H", "2i", 0.4537, 0.1769, 0.2238], ["O", "2i", 0.0107, 0.6932, 0.2449], ["O", "2i", 0.2552, 0.7696, 0.3394]], "relaxed_in": "r²SCAN+rVV10", "starting_structure": "a measured one from the Crystallography Open Database"}, "values": {"refractive_index_at_long_wavelengths": 1.77, "electronic_permittivity": 3.12, "refractive_index_at_589_nm": 1.81, "refractive_index_at_589_nm_by_polarisation": {"at 33° from c": 1.6, "at 6° from a": 1.84, "at 26° from b": 1.98}, "birefringence_at_long_wavelengths": 0.339, "birefringence_at_589_nm": 0.385, "abbe_number": 22, "onset_of_direct_absorption_at_1_per_μm_eV": 4.01, "onset_above_band_gap_eV": 0.11, "onset_of_direct_absorption_at_10_per_μm_eV": 4.86, "direct_absorption_at_589_nm_per_μm": 0, "efficiency_of_an_ideal_solar_cell_0.5_μm_thick_by_direct_absorption_percent": 0.0}, "ground_state": {"method": "r²SCAN+rVV10", "program": "dft", "energy_above_hull_meV_per_atom": 158, "magnetic_order": "none"}, "notes_on_the_results": {"notes": ["Every transition is moved up by 0.78 eV, which makes the least direct gap 4.00 eV, as in HSE06. The band gap in HSE06 is 3.89 eV, and without phonons nothing is absorbed between the two.", "The transition across r²SCAN+rVV10's least direct gap, at a point near k = (0.46, −0.28, 0.27), is weak: its Kane energy 2|p|²/m is 0.03 eV, as a mean over polarisations. The first transition at that point whose mean Kane energy is 1 eV or more lies 0.91 eV higher.", "Some polarisation reaches 1 per μm at 4.00 eV, and at 4.29 eV all of them do, a spread of 0.29 eV. The first polarisation lies at 28° from a and the last at 34° from c, 78° apart. In between, the strongest absorption falls back to 1.7 per μm, at 4.14 eV.", "Up to 11 eV, the mean ε₂, smoothed by 0.1 eV, has peaks of 3.8 at 5.3 eV, 6.5 at 6.1 eV and 0.80 at 7.9 eV.", "The remaining notes are on the crystal's structure and ground state.", "Its volume ends 5% smaller than in the measured structure from which it began. The calculation leaves out thermal and zero-point expansion."]}, "run_times": {"this_property": ["HSE06 single point with band energies (62 atoms, 12 k-points, bands at 9 k-points): 33 s on 16 vCPUs (Intel Xeon).", "r²SCAN+rVV10 single point with independent-particle optics (62 atoms, 40 k-points, 20-point k-mesh for the optics, 228 bands, k·p interpolation between the k-points): 60 s on 16 vCPUs (Intel Xeon).", "r²SCAN+rVV10 single point with independent-particle optics (62 atoms, 40 k-points, 1 k-point for the optics, 85 empty bands): 36 s on 16 vCPUs (Intel Xeon).", "Together these used 34 vCPU-minutes."]}}